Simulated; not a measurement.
{"material": "amorphous SiO₂/largely crystalline HfO₂ with an oxide layer of 75% W and 25% Rb", "family": "dipole layers between amorphous silica and largely crystalline hafnia", "design": {"dopant": "W", "codopant": "Rb", "share": 25}, "added_cations_1e14_per_cm2": {"Rb": 1.81, "W": 5.44}, "method": "Learned potentials made this structure. NEP89 quenched the two films, and PET-MAD relaxed them, and then, with every mass set to 25 u, melted the middle of the stack at 5000 K, held it at 3200 K for 4.5 ps, cooled it to 1400 K in 9 ps and then to 100 K, and relaxed it. r²SCAN at 500 eV (PAW, Γ point, dipole correction) then relaxed it for up to 12 steps, towards 0.12 eV/Å. Atoms tagged 0 stayed where the potentials put them, and those tagged 2 moved as one body. The undoped stacks' and crystalline oxides' values were calculated beforehand in the DFT code, with the same PAW files. A threshold shift is the vacuum step of a blank, which is the same stack with a layer of HfO₂, less this stack's.", "check_against_measurements": "This method missed its check: for six elements, differences between mean shifts were 0.32 V off, where 0.25 was allowed and predicting no change gives 0.44. That supports a large change's direction, and not its size. The other quantities are unchecked. No measured shift was compared for Rb. No measured shift was compared for W.", "limits": "There is no silicon channel, gate metal or fixed charge, and the layer was put at the interface by hand. The potentials have no explicit long-range electrostatics. PET-MAD's energies favour large dipoles more than r²SCAN's do, so it probably exaggerates differences between layers. The slab's free faces can set its gap. The melt's height is fixed by an assumed volume for each oxide, which the added thickness mostly repeats.", "note": "This is one small glass. Its step scatters from glass to glass by 0.6 to 1.2 V, depending on the layer, so only the mean of many is a prediction. A state's shares are as the DFT code divides it among the atoms, and another division would give other shares.", "zero_of_the_shifts": "The blank only adds HfO₂ to HfO₂, which should shift nothing, yet its vacuum step lies 0.26 ± 0.05 V from that of the stack with no layer, for an unknown cause. So the zero of these shifts is unsure by about that much, and those from the blank were mostly more negative than the measured ones.", "threshold_shift_of_all_cells_V": {"mean": -0.943, "standard_error": 0.091, "cells": 125, "mean_from_the_stack_with_no_layer": -0.665}, "r2SCAN": {"vacuum_step_hafnia_less_silica_eV": -1.05, "slab_gap_eV": 2.897, "highest_filled_state_shares": {"O": 0.95, "Si": 0.0, "Hf": 0.05, "W": 0.0, "Rb": 0.0}, "lowest_empty_state_shares": {"O": 0.36, "Si": 0.0, "Hf": 0.06, "W": 0.57, "Rb": 0.0}, "threshold_shift_V": -0.873, "largest_force_left_eV_per_angstrom": 0.739, "dopants": {"Rb": {"effective_coordination_number": 6.01, "oxygen_bond_angstrom": 3.06, "share_of_its_oxygens_on_Si": 0.6, "share_of_its_oxygens_on_Hf": 0.33}, "W": {"effective_coordination_number": 4.24, "oxygen_bond_angstrom": 1.806, "share_of_its_oxygens_on_Si": 0.07, "share_of_its_oxygens_on_Hf": 0.81}}, "Si_O_Si_bridges": 45, "oxygens_on_one_Si": 6, "O_O_bonds": 0}, "structure_from_the_learned_potentials": {"cell_angstrom": [10.5, 10.5, 30.0], "elements": "O O O O O Si O Si O O O O Si O Si O Si O Si O O O O Si O Si Si Si O Si O O O Si O Si Si O Si Si O O Si O O Si O Si O O O O O O O Si Si O O O O Si O O O O O O Si O O Si O O O O Hf O Hf Hf Hf Hf O O O O O O O Hf O O O O O O Hf O Hf Hf O O O O O O Hf O O O O Hf O Hf O O O Hf O Hf O O O O Hf O O O O O Hf Hf Hf O O Hf Hf O O Hf O Hf Hf Hf W W W O Rb O O O O O O O W Rb O O O O W O O O W O O O O", "tags": "111010001010100110011111111010010001111111010010001100111010000001000010112111222221212221211121221211112122112121212222221122122212111112112112111111111111111111111111111", "positions_angstrom": [[5.489, 0.683, 10.338], [2.098, 8.366, 12.464], [5.626, 6.289, 10.294], [7.817, 4.798, 7.782], [0.032, 4.34, 11.917], [1.522, 1.25, 6.032], [5.402, 3.393, 7.525], [4.64, 0.647, 6.163], [7.228, 8.141, 11.191], [2.52, 8.545, 5.211], [3.897, 4.525, 9.548], [1.077, 5.396, 6.512], [4.912, 10.31, 9.103], [9.558, 6.74, 7.743], [8.636, 4.002, 6.626], [9.673, 0.957, 9.284], [5.236, 0.297, 11.908], [3.071, 0.876, 5.917], [10.462, 2.067, 8.385], [4.677, 9.314, 12.012], [8.072, 8.664, 13.482], [7.566, 7.043, 8.916], [3.998, 0.493, 19.417], [9.789, 5.735, 11.477], [0.214, 1.637, 11.641], [1.327, 8.204, 11.064], [6.456, 7.627, 9.871], [1.106, 8.886, 5.929], [8.553, 6.179, 12.478], [4.436, 5.568, 5.53], [0.708, 10.421, 5.469], [0.645, 3.06, 9.551], [4.964, 9.688, 5.529], [10.241, 6.297, 6.324], [1.336, 2.779, 5.426], [8.033, 10.218, 12.982], [4.463, 5.312, 10.834], [0.562, 9.614, 10.696], [3.769, 2.992, 12.44], [10.083, 0.389, 10.78], [0.225, 7.005, 11.236], [6.0, 6.937, 13.173], [2.011, 4.146, 6.058], [4.238, 1.461, 12.435], [1.316, 8.785, 7.555], [4.153, 4.334, 8.01], [2.35, 3.176, 11.699], [5.995, 3.208, 6.001], [0.04, 7.7, 5.546], [4.352, 5.691, 7.151], [2.224, 7.844, 9.735], [9.149, 5.219, 10.072], [7.597, 3.036, 5.895], [9.241, 5.176, 5.657], [3.293, 10.083, 9.202], [0.818, 3.081, 11.172], [7.423, 7.415, 12.627], [9.753, 3.099, 7.367], [8.758, 10.445, 11.563], [5.626, 4.54, 5.136], [3.855, 8.33, 7.45], [4.02, 8.399, 5.82], [4.667, 7.1, 5.084], [5.421, 1.825, 5.397], [1.115, 1.322, 7.576], [5.699, 8.876, 9.179], [2.792, 3.655, 7.411], [5.012, 0.698, 7.747], [2.661, 8.774, 8.473], [3.067, 4.83, 5.016], [3.486, 6.05, 14.183], [8.626, 5.834, 8.712], [4.883, 4.022, 11.794], [9.208, 7.65, 17.102], [2.214, 2.018, 24.982], [0.909, 5.656, 16.38], [4.061, 9.612, 20.93], [7.157, 10.497, 19.008], [7.464, 8.416, 24.555], [2.212, 5.83, 23.46], [0.463, 8.417, 24.558], [0.464, 3.166, 24.558], [7.464, 6.943, 23.167], [8.91, 0.352, 21.195], [0.463, 9.668, 22.973], [8.57, 4.998, 16.39], [0.464, 1.694, 23.168], [5.714, 7.271, 24.982], [0.464, 4.418, 22.975], [2.639, 5.7, 17.817], [9.211, 9.71, 24.929], [4.213, 5.897, 19.2], [10.1, 2.999, 20.596], [1.391, 7.459, 18.06], [9.212, 2.018, 24.981], [10.471, 9.799, 19.282], [3.964, 8.416, 24.559], [7.462, 1.693, 23.167], [7.385, 9.552, 20.842], [5.713, 5.83, 23.46], [5.823, 5.601, 21.268], [7.14, 4.998, 18.998], [5.782, 0.345, 21.286], [7.975, 2.611, 15.609], [2.213, 7.269, 24.984], [6.272, 9.477, 16.262], [5.712, 0.58, 23.457], [9.213, 7.269, 24.983], [5.606, 3.133, 20.924], [2.318, 3.04, 21.21], [3.961, 4.416, 22.976], [7.623, 3.445, 17.536], [7.463, 9.667, 22.972], [0.454, 4.81, 20.774], [3.961, 9.666, 22.974], [3.689, 9.167, 17.475], [2.211, 9.711, 24.932], [2.212, 0.581, 23.458], [0.464, 6.944, 23.168], [9.213, 0.581, 23.456], [5.713, 2.02, 24.982], [5.712, 4.462, 24.934], [9.202, 2.127, 17.675], [9.047, 5.369, 21.361], [7.463, 3.165, 24.558], [3.963, 1.694, 23.169], [6.585, 0.429, 12.822], [3.963, 6.942, 23.171], [7.461, 4.417, 22.974], [2.21, 4.46, 24.935], [6.11, 6.702, 19.485], [9.214, 5.83, 23.459], [7.68, 8.995, 17.662], [6.167, 7.508, 17.629], [7.825, 8.028, 19.57], [5.744, 1.735, 19.452], [3.86, 4.512, 20.749], [9.213, 4.459, 24.931], [2.373, 0.457, 21.279], [7.443, 4.171, 20.893], [5.714, 9.711, 24.931], [9.593, 1.437, 19.607], [3.993, 7.661, 12.897], [3.963, 3.165, 24.559], [0.939, 8.328, 19.572], [9.226, 1.293, 15.816], [4.77, 8.365, 16.414], [1.844, 4.635, 19.218], [7.378, 3.582, 13.15], [0.067, 7.142, 20.465], [9.045, 10.211, 16.711], [8.841, 0.535, 14.127], [2.522, 8.44, 20.402], [1.164, 1.606, 18.923], [9.896, 5.258, 18.771], [5.994, 2.435, 17.638], [4.142, 4.754, 15.207], [1.189, 9.218, 15.097], [3.211, 4.163, 16.648], [3.435, 6.221, 11.606], [0.378, 1.662, 15.518], [2.276, 5.646, 21.427], [9.835, 5.958, 17.167], [5.532, 8.324, 20.651], [4.085, 6.577, 16.537], [5.86, 4.659, 15.456], [2.573, 1.774, 19.957], [3.869, 2.909, 19.232], [3.749, 3.366, 14.035], [4.041, 8.619, 14.781], [7.733, 2.549, 19.624]]}, "structure_after_r2SCAN": {"cell_angstrom": [10.5, 10.5, 30.0], "elements": "O O O O O Si O Si O O O O Si O Si O Si O Si O O O O Si O Si Si Si O Si O O O Si O Si Si O Si Si O O Si O O Si O Si O O O O O O O Si Si O O O O Si O O O O O O Si O O Si O O O O Hf O Hf Hf Hf Hf O O O O O O O Hf O O O O O O Hf O Hf Hf O O O O O O Hf O O O O Hf O Hf O O O Hf O Hf O O O O Hf O O O O O Hf Hf Hf O O Hf Hf O O Hf O Hf Hf Hf W W W O Rb O O O O O O O W Rb O O O O W O O O W O O O O", "tags": "111010001010100110011111111010010001111111010010001100111010000001000010112111222221212221211121221211112122112121212222221122122212111112112112111111111111111111111111111", "positions_angstrom": [[5.37, 0.742, 10.387], [2.112, 8.456, 12.414], [5.608, 6.337, 10.31], [7.817, 4.798, 7.782], [0.021, 4.356, 11.916], [1.522, 1.25, 6.032], [5.402, 3.393, 7.525], [4.64, 0.647, 6.163], [7.258, 8.164, 11.169], [2.52, 8.545, 5.211], [3.92, 4.566, 9.554], [1.077, 5.396, 6.512], [4.88, 10.349, 9.126], [9.558, 6.74, 7.743], [8.636, 4.002, 6.626], [9.659, 0.991, 9.325], [5.195, 0.383, 11.973], [3.071, 0.876, 5.917], [10.462, 2.067, 8.385], [4.647, 9.403, 12.154], [7.961, 8.711, 13.506], [7.54, 7.042, 8.889], [3.468, 0.397, 19.784], [9.77, 5.759, 11.498], [0.304, 1.641, 11.648], [1.31, 8.223, 11.049], [6.457, 7.652, 9.866], [1.106, 8.886, 5.929], [8.541, 6.224, 12.509], [4.436, 5.568, 5.53], [0.708, 10.421, 5.469], [0.635, 3.081, 9.543], [4.964, 9.688, 5.529], [10.241, 6.297, 6.324], [1.336, 2.779, 5.426], [7.984, 10.288, 13.094], [4.458, 5.351, 10.86], [0.513, 9.61, 10.662], [3.736, 3.092, 12.496], [10.082, 0.414, 10.816], [0.232, 7.01, 11.26], [5.956, 6.953, 13.133], [2.011, 4.146, 6.058], [4.194, 1.541, 12.566], [1.316, 8.785, 7.555], [4.153, 4.334, 8.01], [2.358, 3.233, 11.674], [5.995, 3.208, 6.001], [0.04, 7.7, 5.546], [4.352, 5.691, 7.151], [2.22, 7.845, 9.733], [9.132, 5.258, 10.089], [7.597, 3.036, 5.895], [9.241, 5.176, 5.657], [3.265, 10.096, 9.197], [0.824, 3.117, 11.158], [7.386, 7.458, 12.62], [9.753, 3.099, 7.367], [8.825, 10.524, 11.736], [5.626, 4.54, 5.136], [3.855, 8.33, 7.45], [4.02, 8.399, 5.82], [4.667, 7.1, 5.084], [5.421, 1.825, 5.397], [1.115, 1.322, 7.576], [5.687, 8.929, 9.231], [2.792, 3.655, 7.411], [5.012, 0.698, 7.747], [2.661, 8.774, 8.473], [3.067, 4.83, 5.016], [3.194, 6.188, 14.249], [8.626, 5.834, 8.712], [4.881, 4.065, 11.842], [8.643, 7.437, 17.697], [1.652, 1.927, 25.372], [0.322, 5.546, 16.815], [3.489, 9.538, 21.327], [6.634, 10.424, 19.405], [6.902, 8.324, 24.945], [1.65, 5.738, 23.85], [-0.099, 8.325, 24.948], [-0.098, 3.074, 24.947], [6.902, 6.851, 23.557], [8.355, 0.237, 21.61], [-0.099, 9.576, 23.363], [8.016, 4.842, 16.632], [-0.098, 1.603, 23.557], [5.152, 7.179, 25.371], [-0.098, 4.326, 23.364], [2.147, 5.624, 18.068], [8.649, 9.618, 25.318], [3.676, 5.788, 19.492], [9.651, 2.83, 20.972], [1.086, 7.481, 18.292], [8.65, 1.927, 25.371], [9.818, 9.618, 19.598], [3.402, 8.324, 24.948], [6.9, 1.602, 23.557], [6.807, 9.464, 21.245], [5.151, 5.738, 23.849], [5.254, 5.542, 21.641], [6.567, 4.942, 19.365], [5.216, 0.267, 21.682], [7.488, 2.416, 16.01], [1.651, 7.178, 25.373], [5.916, 9.399, 16.568], [5.15, 0.489, 23.847], [8.651, 7.177, 25.372], [5.038, 3.065, 21.282], [1.755, 3.001, 21.513], [3.399, 4.324, 23.366], [7.204, 3.317, 17.972], [6.901, 9.575, 23.361], [-0.063, 4.669, 21.117], [3.399, 9.574, 23.364], [3.204, 9.404, 17.357], [1.649, 9.619, 25.321], [1.65, 0.489, 23.848], [-0.098, 6.852, 23.558], [8.651, 0.489, 23.846], [5.151, 1.928, 25.372], [5.15, 4.37, 25.323], [8.659, 1.886, 18.086], [8.524, 5.25, 21.727], [6.901, 3.074, 24.948], [3.401, 1.602, 23.558], [6.573, 0.535, 12.823], [3.401, 6.85, 23.561], [6.899, 4.325, 23.364], [1.648, 4.369, 25.324], [5.537, 6.637, 19.84], [8.652, 5.738, 23.848], [7.192, 8.928, 18.076], [5.521, 7.59, 18.062], [7.244, 7.938, 19.999], [5.206, 1.666, 19.833], [3.309, 4.445, 21.09], [8.651, 4.367, 25.321], [1.848, 0.42, 21.671], [6.868, 4.132, 21.272], [5.152, 9.62, 25.32], [9.063, 1.289, 20.023], [3.941, 7.694, 12.956], [3.401, 3.073, 24.948], [0.424, 8.206, 19.786], [8.79, 1.147, 16.175], [4.336, 8.391, 16.605], [1.279, 4.645, 19.493], [7.202, 3.896, 13.696], [-0.408, 6.892, 20.559], [8.55, 10.042, 16.996], [8.651, 0.54, 14.375], [1.909, 8.427, 20.765], [0.633, 1.415, 19.278], [9.208, 4.808, 19.058], [5.529, 2.418, 18.05], [3.716, 4.894, 15.342], [1.794, 10.734, 14.449], [2.727, 4.221, 16.722], [3.433, 6.235, 11.668], [-0.062, 1.646, 16.046], [1.74, 5.555, 21.797], [9.224, 5.743, 17.56], [4.934, 8.245, 21.025], [3.532, 6.644, 16.744], [5.414, 4.9, 15.642], [2.031, 1.683, 20.303], [3.312, 2.823, 19.554], [3.539, 3.5, 14.075], [3.97, 8.592, 14.859], [7.225, 2.483, 20.063]]}, "run_times": ["melt and quench of 2 cells with the learned potential PET-MAD, 64 runs (171 atoms): 2,789 to 5,677 s each on 4 vCPUs (AMD EPYC, Intel Xeon).", "r²SCAN relaxation, 128 runs (171 atoms): 146 to 1,477 s each on 16 vCPUs (AMD EPYC, Intel Xeon).", "HSE06 single point, 4 runs (171 atoms): 483 to 1,180 s each on 16 vCPUs (AMD EPYC, Intel Xeon)."]}